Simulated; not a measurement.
{"formula": "SmCdGa", "space_group": "P-62m", "property": "Bader charges", "method": {"name": "r²SCAN, with Bader's analysis of the density", "program": "our DFT code", "known_error": "In our tests on ten compounds of lanthanides with 4f in the core, our DFT code's charge on the lanthanide was 0.03 to 0.08 e higher than VASP's, and no other element's differed by more."}, "notes": ["Sites are numbered by element in the order of the structure's list, and are given only where an element's atoms differ by 0.05 e or more.", "A Bader charge is not an oxidation state: in a salt it's usually smaller, and in an alloy it also counts how the atoms share the space.", "Our own script averages the atoms' charges, and gives any maximum of the density on a bond between two like atoms of a non-metal or metalloid to those atoms.", "Electrons between the atoms, as in an electride, count as an atom's unless the density has a maximum there.", "The remaining notes are on the crystal's structure and ground state.", "Sm is calculated as trivalent, with its 4f electrons held in the core, so their moment and levels are left out. Its PAW file is pslibrary's, regenerated with an added f projector that was set by agreement with VASP."], "caution": "The crystal's structure or ground state is in some doubt; see the notes after the results.", "values": {"mean_charges_e": {"Sm": 1.4, "Cd": -0.36, "Ga": -1.04}, "charges_of_unlike_sites_e": {"Ga1": -0.78, "Ga2": -1.16}, "mean_basin_volumes_Å3": {"Sm": 20.7, "Cd": 23.5, "Ga": 24.4}}, "structure": {"cell": {"a": 7.317, "c": 4.44}, "sites": [["Sm", "3f", 0.4217, 0, 0], ["Cd", "3g", 0.7521, 0, 0.5], ["Ga", "1a", 0, 0, 0], ["Ga", "2d", "1/3", "2/3", 0.5]], "relaxed_in": "r²SCAN", "starting_structure": "a calculated one from the Materials Project"}, "ground_state": {"method": "r²SCAN", "program": "our DFT code", "energy_above_hull_meV_per_atom": 0, "magnetic_order_without_4f_moments": "none"}, "notes_on_the_results": {"notes": ["The remaining notes are on the crystal's structure and ground state.", "Only estimates put some other structures of this formula higher, so one may still be lower. They rest partly on a stored DFT result in VASP's r²SCAN, shifted by a fit to the scale of our DFT code's r²SCAN, and partly on a structure that a learned potential relaxed, and DFT didn't."]}, "run_times": {"this_property": ["Our DFT code, r²SCAN single point with Bader charges (9 atoms, 539 k-points): 36 s on 4 vCPUs (AMD EPYC)."]}}